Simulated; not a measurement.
{"formula": "Mg2Al", "space_group": "Cmcm", "property": "electric field gradients and quadrupole couplings", "method": {"name": "r²SCAN", "program": "dft", "known_error": "In our tests on 74 crystals, 83 quadrupole couplings of various elements lay typically 10% from the measured ones, and within 25% four times in five, though small ones can be far off."}, "notes": ["The gradients are for atoms at rest. Vzz is the tensor's principal value of largest size. A coupling is the size of eQVzz/h, for the isotope's tabulated quadrupole moment Q (Stone, IAEA, INDC(NDS)-0833, 2021). A site's number counts its element's sites in the structure's order."], "caution": "Some of these results are doubtful; see the notes after them.", "structure": {"cell": {"a": 3.099, "b": 15.744, "c": 4.924}, "sites": [["Mg", "4c", 0, 0.0553, 0.25], ["Mg", "4c", 0, 0.7244, 0.25], ["Al", "4c", 0, 0.3873, 0.25]], "relaxed_in": "r²SCAN", "starting_structure": "a calculated one from the Open Quantum Materials Database"}, "values": {"sites": {"Mg1": {"Vzz_1e21_V_per_m2": -0.07, "asymmetry": 0.36, "isotope": "25Mg", "quadrupole_coupling_size_MHz": 0.348, "highest_NQR_line_MHz": 0.102}, "Mg2": {"Vzz_1e21_V_per_m2": 0.16, "asymmetry": 0.31, "isotope": "25Mg", "quadrupole_coupling_size_MHz": 0.773, "highest_NQR_line_MHz": 0.228}, "Al": {"Vzz_1e21_V_per_m2": 0.98, "asymmetry": 0.19, "Vzz_axis": "along a (towards a neighbouring Al)", "isotope": "27Al", "quadrupole_coupling_size_MHz": 3.47, "highest_NQR_line_MHz": 1.03}}}, "ground_state": {"method": "r²SCAN", "program": "dft", "energy_above_hull_meV_per_atom": 47, "magnetic_order": "none"}, "notes_on_the_results": {"notes": ["By Löwdin's projections, Al's p orbital along the axis of Vzz holds 0.87 electrons, and the two across it 1.17 each on average. These counts move charge from anions to cations, so they compare only between sites with like neighbours, and to about 0.03 electron. In our tests such counts followed large changes of a gradient, but not always those of about 10%.", "At Mg1 and Mg2, a coarser mesh of k-points may change the gradient by up to a quarter, or by 0.04 × 10²¹ V/m² where it is small.", "The remaining notes are on the crystal's structure and ground state.", "Another structure of this formula, one built by analogy with a form of Mg₂In, in space group P-62m, lies 20 meV per atom below the crystal."]}, "run_times": {"this_property": ["r²SCAN single point with electric field gradients (6 atoms, 3,520 k-points): 7 s on 16 vCPUs (Intel Xeon).", "r²SCAN single point with electric field gradients (6 atoms, 1,620 k-points): 23 s on 4 vCPUs (Intel Xeon).", "r²SCAN single point (6 atoms, 864 k-points): 17 s on 4 vCPUs (Intel Xeon).", "Together these used 4.5 vCPU-minutes."]}}